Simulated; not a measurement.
{"formula": "Ce5Si3", "space_group": "P6_3/mcm", "property": "plasma frequency and Fermi velocity", "method": {"name": "r²SCAN", "program": "The DFT code and BoltzTraP2 26.3.1", "known_error": "In our tests on 28 metals, its plasma frequencies missed the measured ones by 13% in the median and were mostly too high, most of all in the magnets Fe and FeSn, at 1.7 and 2.6 times the measured."}, "notes": ["BoltzTraP2 interpolated the bands from 128 irreducible k-points. The sums over the Fermi surface are at 300 K, without spin–orbit coupling. The plasma frequency is Drude's, unscreened. All electrons are taken to have one mean free path λ, which isn't calculated. Correlations that make electrons heavier are left out.", "These are the figures of the magnetic order that is given, and can change much with that order.", "Where Ce's 4f states lie at the Fermi level, their correlation can make the real velocity and plasma frequency far lower.", "The remaining notes are on the crystal's structure and ground state.", "A real form can lie above another if it is made at high pressure or temperature. DFT can also misrank two forms, as r²SCAN puts rutile above anatase, and hcp Co above bcc.", "r²SCAN leaves the 4f electron of trivalent Ce at the Fermi level, which can make an insulator a metal. A partly filled 4f shell has several states in r²SCAN, and a calculation can end in one that is up to 0.1 eV per atom above the lowest.", "r²SCAN can give a metal moments that are too large, or that the real one lacks, and can choose the wrong order."], "caution": "The crystal's structure or ground state is in some doubt; see the notes after the results.", "structure": {"cell": {"a": 8.953, "c": 6.308}, "sites": [["Ce", "4d", "1/3", "2/3", 0], ["Ce", "6g", 0.2761, 0, 0.25], ["Si", "6g", 0.6258, 0, 0.25]], "relaxed_in": "r²SCAN", "starting_structure": "a calculated one from the Materials Project"}, "values": {"plasma_frequency_eV": 1.46, "rms_fermi_velocity_1e5_m_per_s": 1.44, "resistivity_times_mean_free_path_1e-16_ohm_m2": 38.8, "lowest_plasma_frequency_eV": 1.02, "highest_plasma_frequency_eV": 2.07, "resistivity_times_mean_free_path_along_best_axis_1e-16_ohm_m2": 20.6, "resistivity_times_mean_free_path_along_worst_axis_1e-16_ohm_m2": 69.5, "spin_polarisation_of_current_percent": 39}, "ground_state": {"method": "r²SCAN", "program": "dft", "energy_above_hull_meV_per_atom": 30, "magnetic_order": "ferromagnetic"}, "notes_on_the_results": {"notes": ["The plasma frequency is 1.02 eV in the ab plane and 2.07 along c, with a root mean square of 1.46.", "The resistivity times λ is 69.5 × 10⁻¹⁶ Ω m² in the ab plane and 20.6 along c, with a harmonic mean of 38.8.", "The mean plasma frequency is 1.21 eV for the majority spin and 0.81 eV for the minority spin, which add in squares. In these sums the two spins have 0.93 and 0.15 states per eV and atom, with root-mean-square velocities of 1.29 and 2.16 × 10⁵ m/s. With one relaxation time, the current's spin polarisation is 39%, in favour of the majority spin.", "The remaining notes are on the crystal's structure and ground state.", "The crystal lies 30 meV per atom above another structure of this formula, one from the Materials Project in space group I4/mcm."]}, "run_times": {"this_property": ["r²SCAN single point with band energies, 5 runs (16 atoms, 288 k-points, spin-polarised): from 39 s (bands at 30 k-points) to 2.0 min (bands at 320 k-points) on 16 vCPUs (AMD EPYC), summing to 6.1 min.", "BoltzTraP2, band interpolation and Boltzmann transport, 3 runs (16 atoms): from 5 s (36 bands, 30 irreducible k-points) to 7 s (37 bands, 128 irreducible k-points) on 4 vCPUs (AMD EPYC), summing to 18 s.", "Together these used 99 vCPU-minutes."]}}